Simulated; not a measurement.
{"formula": "TlGaTe2", "space_group": "I4/mcm", "property": "surface energy and band edges", "of": {"face": "(1 0 1)", "termination": "Te, with TlGa at 0.43 Å beneath it as cut"}, "method": {"name": "r²SCAN+rVV10 on a slab, with HSE06 for the band edges that are marked so", "program": "dft", "known_error": "In our tests on ten faces, ionisation energies were on average 0.4 eV off in HSE06 and 0.8 in r²SCAN, and up to 1.1 and 1.7 too low (MgO), and seven faces' affinities 0.3 and 0.4 eV off on average, and up to 0.9 and 1.2; the surface energy is untested."}, "notes": ["The slab is bare and stoichiometric. A learned potential (PET-OMat) chose its cut and starting positions, from which r²SCAN+rVV10 relaxed it, with its middle held. A reconstruction may have been missed.", "The remaining notes are on the crystal's structure and ground state.", "Without spin–orbit coupling, a narrow gap in r²SCAN+rVV10 of a compound of Sb, Te, Hg or Tl can be too wide as well as too narrow.", "With spin–orbit coupling a gap in r²SCAN+rVV10 is usually too narrow, so it needn't be nearer the real one than the gap without."], "values": {"surface_energy_J_per_m2": 0.47, "ionisation_energy_eV": 4.85, "electron_affinity_eV": 4.18, "ionisation_energy_hse06_eV": 4.93, "electron_affinity_hse06_eV": 4.03, "gap_at_face_eV": 0.67, "tensile_surface_stress_averaged_over_directions_N_per_m": -0.1, "outer_atoms_move_out_from_slab_middle_A": {"Te": 0.2}}, "structure": {"cell": {"a": 8.465, "c": 6.837}, "sites": [["Tl", "4a", 0, 0, 0.25], ["Ga", "4b", 0, 0.5, 0.25], ["Te", "8h", 0.1691, 0.6691, 0]], "relaxed_in": "r²SCAN+rVV10", "starting_structure": "a measured one from the Crystallography Open Database", "slab": {"atoms": 32, "thickness_A": 21.3, "surface_cell": {"a": 6.89, "b": 6.89, "gamma": 75.8}}}, "ground_state": {"method": "r²SCAN+rVV10", "program": "dft", "energy_above_hull_meV_per_atom": 0, "magnetic_order": "none"}, "notes_on_the_results": {"notes": ["The cut breaks 8.7 Tl–Te (3.58 Å) and 4.3 Ga–Te (2.65 Å) bonds per nm², besides 2.2 Tl–Tl (3.42 Å) contacts, for the two new faces together.", "The values leave out spin–orbit coupling, which takes the crystal's gap from 0.67 to 0.55 eV, and can move both band edges."]}, "run_times": {"this_property": ["The learned potential PET-OMat, first guess at the structure, which DFT may not use (8 atoms): 9 s on 4 vCPUs (AMD EPYC).", "The learned potential PET-OMat, screening and relaxations of candidate slabs, 3 runs (at most 128 atoms): from 53 s (1 face) to 4.2 min (13 faces) on 16 vCPUs, summing to 6.2 min.", "r²SCAN+rVV10 relaxation in a fixed cell (24 atoms, 16 k-points, cell with vacuum, 5 steps): 2.1 min on 4 vCPUs (Intel Xeon 6975P-C).", "r²SCAN+rVV10 relaxation in a fixed cell (32 atoms, 16 k-points, cell with vacuum, 2 steps): 30 s on 16 vCPUs (AMD EPYC).", "r²SCAN+rVV10 single point, 4 runs: from 15 s (8 atoms, 150 k-points) to 52 s (32 atoms, 25 k-points, cell with vacuum) on 4 vCPUs, summing to 2.4 min.", "r²SCAN+rVV10 single point with band energies, 2 runs: 5 s (8 atoms, 5×5×5 k-mesh, bands at 1 k-point) and 1.7 min (32 atoms, 25 k-points, bands at 20 k-points, cell with vacuum) on 4 vCPUs (Intel Xeon 6975P-C).", "HSE06 single point with band energies (8 atoms, 4×4×4 k-mesh, bands at 6 k-points): 34 s on 16 vCPUs (Intel Xeon).", "r²SCAN+rVV10 single point with band energies (8 atoms, 4×4×4 k-mesh, bands at 1 k-point): 7 s on 4 vCPUs (Intel Xeon).", "r²SCAN+rVV10 single point with band energies, 2 runs (cell with vacuum): 34 s (40 atoms, 20 k-points, bands at 16 k-points) and 67 s (32 atoms, 25 k-points, bands at 20 k-points) on 16 vCPUs.", "r²SCAN+rVV10 single point, 3 runs: from 21 s (8 atoms, 175 k-points) to 39 s (24 atoms, 9 k-points, cell with vacuum) on 4 vCPUs (Intel Xeon), summing to 87 s.", "r²SCAN+rVV10 single point, 5 runs (cell with vacuum): from 8 s (24 atoms, 9 k-points) to 29 s (24 atoms, 25 k-points) on 16 vCPUs, summing to 96 s.", "HSE06 single point, 3 runs (24 atoms, cell with vacuum): from 30 s (6 k-points) to 75 s (9 k-points) on 16 vCPUs, summing to 2.5 min.", "r²SCAN+rVV10 relaxation in a fixed cell, 4 runs (cell with vacuum): from 19 s (24 atoms, 12 k-points, 4 steps) to 34 s (24 atoms, 16 k-points, 7 steps) on 16 vCPUs (AMD EPYC), summing to 1.7 min.", "Together these used 4.5 vCPU-hours.", "These runs were for 3 cuts of its faces together."]}}